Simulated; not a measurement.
{"formula": "AgCuInGaTe4", "space_group": "I-4", "property": "point defect", "of": {"defect": "Ga on In's site"}, "method": {"name": "r²SCAN+rVV10 supercell at one k-point, searched from several starting structures in PBEsol, corrected for its size, and set against HSE06's band edges", "program": "VASP 6.6.1, with our DFT code for the band edges and the permittivity, and pydefect 0.10.1 for the correction", "known_error": "This sort of defect wasn't checked systematically, but donors' levels deeper than 0.1 eV were 0.4 eV from measured ones on average, and anion vacancies' 0.6 eV; formation energies were 0.5 eV off for Schottky and Frenkel pairs, nearly all in halides, and a like calculation of neutral oxygen vacancies was 0.8 eV off."}, "notes": ["Charges from +2 to −2 were calculated, in a supercell of 48 atoms whose images lie 11.6 Å apart. There, at one mean-value k-point, away from Γ, VASP relaxed 16 defect structures with PBEsol, and then, with r²SCAN+rVV10, the best at each charge that the defect held. A relaxation stops, often at its first step in the second functional, once it is predicted to gain under 4 meV more in the first or 8 meV in the second, and that gain is counted. One that runs out of steps may have up to 50 meV left. The size correction (after Kumagai and Oba) uses a static permittivity of 12.8 to 13.4 by axis.", "An electron that might trap itself beside it wasn't sought. Only the nearest neighbours are listed, so longer bonds may be left out.", "The remaining notes are on the crystal's structure and ground state.", "r²SCAN+rVV10 puts Cu's and Ag's filled d levels too high, so such a compound's gap is typically 0.6 to 1.1 eV too narrow, and can close.", "With spin–orbit coupling a gap in r²SCAN+rVV10 is usually too narrow, so it needn't be nearer the real one than the gap without."], "caution": "Some of these results are doubtful; see the notes after them.", "values": {"host_band_gap_eV": 1.1, "stable_charges": [0], "transition_levels": [], "formation_energy_with_fermi_level_at_valence_band_top_eV": {"0": 0.05}, "formation_energy_with_fermi_level_in_mid_gap_eV": 0.05, "growth_for_these_energies": {"favours_the_defect": "most", "chemical_potentials_from_elements_at_0_K_eV": {"Ga": -0.46, "In": -0.56}, "in_equilibrium_with": ["the phases into which the crystal would decompose, in its place", "solid AgInTe₂ from the Materials Project", "solid AgGaTe₂ from the Materials Project"]}, "opposite_growth": {"chemical_potentials_from_elements_at_0_K_eV": {"Ga": -0.41, "In": -0.47}, "in_equilibrium_with": ["the phases into which the crystal would decompose, in its place", "solid CuGaTe₂ from the Materials Project", "solid CuInTe₂ from the Materials Project"], "adds_to_formation_energy_eV": 0.05}}, "structure": {"cell": {"a": 6.256, "c": 12.25}, "sites": [["Ag", "2a", 0, 0, 0], ["Cu", "2c", 0, 0.5, 0.25], ["In", "2d", 0, 0.5, 0.75], ["Ga", "2b", 0, 0, 0.5], ["Te", "8g", 0.2241, 0.2581, 0.3744]], "relaxed_in": "r²SCAN+rVV10", "starting_structure": "a calculated one from the Materials Project"}, "ground_state": {"method": "r²SCAN+rVV10", "program": "our DFT code", "energy_above_hull_meV_per_atom": 5, "magnetic_order": "none"}, "notes_on_the_results": {"notes": ["Aligned by the mean electrostatic potential, HSE06's valence-band top lies 0.35 eV below r²SCAN+rVV10's, and its conduction-band bottom 0.18 eV above r²SCAN+rVV10's, whose gap is 0.57 eV with the supercell's settings. These values leave out spin–orbit coupling, which narrows the ground state's gap by 0.18 eV. Unless it is said below, a deep level stays put while those edges move, so its depth changes by that edge's shift.", "The defect is neutral at every Fermi level, with no level in the gap.", "At a charge of 0, it has 4 Te at 2.67 Å, where In had 4 Te at 2.81 Å.", "These energies put the crystal 5 meV per atom above its competing phases of other formulas, which is within the functional's error, so it is taken as level with them, which narrows the chemical potentials' range or fixes them.", "With the Fermi level at the valence-band top, the formation energy is 3.69 eV at a charge of −2. By these runs that charge is never stable, and in a larger cell the defect may not keep it."]}, "run_times": {"this_property": ["Our DFT code, r²SCAN single point, 2 runs (8 atoms): 13 s (36 k-points) and 27 s (144 k-points) on 4 vCPUs (Intel Xeon Platinum 8488C).", "Our DFT code, r²SCAN single point with band energies, 3 runs (8 atoms): from 14 s (5×5×5 k-mesh, bands at 3 k-points) to 46 s (75 k-points, bands at 4 k-points) on 4 vCPUs, summing to 1.7 min.", "Our DFT code, HSE06 single point with band energies (8 atoms, 75 k-points, bands at 1 k-point): 69 s on 16 vCPUs (Intel Xeon).", "Our DFT code, r²SCAN DFPT Γ-point phonons, permittivity and Born charges with their ground state (8 atoms, 144 k-points, further k-points of its own for the field's response): 2.8 min on 16 vCPUs (Intel Xeon).", "pydefect, finite-size charge corrections, 14 runs: 2 to 3 s each on 4 vCPUs, summing to 38 s.", "Its runs, timed or not, include those on the perfect crystal, and any on an element, but not those behind its hull of competing phases."]}}